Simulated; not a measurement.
{"material": "amorphous Hf₆₆Zr₃₄ oxynitride with 49% N", "family": "amorphous high-κ oxides", "design": {"base": "Hf", "second": "Zr", "second_percent": 34, "third": null, "third_percent": 0, "fourth": null, "fourth_percent": 0, "nitrogen": 49}, "nominal_atomic_percent": {"Hf": 25.32, "N": 30.2, "O": 31.43, "Zr": 13.04}, "method": "One cell of this glass, which learned potentials quenched from the melt and DFT then relaxed. One cell's values scatter about the glass's. Springs kept the hot anions from pairing. So fast a quench leaves more disorder than a real glass has, and the composition may really crystallise or unmix. VASP then calculated the cells in r²SCAN+rVV10 at one k-point, without spin. A cell counts as relaxed if no force is over 0.15 eV/Å. A learned potential proposes how the ions follow a strain or a field, and directions in which it slides are pinned. That can leave one cell's modulus a fifth too high. The moduli are Voigt's averages, an upper bound. Neighbours are counted within 1.32 times the cation's usual distance to its three nearest anions, and their means are over the cations. The mean bond length averages each kind of bond's median. The formation energy is from the elements' crystals and molecules, whose runs had their own cutoff and k-meshes, with no correction. The electrons' responses are plain r²SCAN's. The spectrum is of independent electrons on a finer mesh, with the empty bands raised by HSE06's shift. Tauc's line is fitted where α is 30,000 to 200,000 per cm, and no gap is given where it ends well below the cells' lowest transitions. The index is at 633 nm, from ε∞ in a finite field, with that spectrum's dispersion.", "check_against_measurements": {"summary": "Against measurements on dense films and bulk glasses of oxides and oxynitrides, this method's mean error, and its root-mean-square error in a change, were: density 1% low and 5% (45 cases); Young's modulus 18% low and 21% (29 cases); index 1% high and 3% (34 cases); dielectric constant κ 3% low and 37% (76 cases); Tauc gap 13% low and 23% (31 cases, and 1 with no value). Over amorphous materials of all sorts, they were 1% high and 2% for 50 bond lengths, and 1% high and 13% for 53 coordination numbers. No formation energy or thermal conductivity was compared.", "properties": {"density": {"bar": "met", "least_change_taken_as_resolved": "12%"}, "Young's modulus": {"bar": "missed, with an error in a change of 21% (23% among films), against a bar of 11% and 64% for predicting no change", "least_change_taken_as_resolved": "26%"}, "refractive index": {"bar": "missed, with an error in a change of 4.1% among films, against a bar of 3.5% and 19% for predicting no change", "least_change_taken_as_resolved": "7%"}, "dielectric constant κ": {"bar": "missed, with an error in a change of 37% (45% among films), against a bar of 15% and 90% for predicting no change", "least_change_taken_as_resolved": "57%"}, "Tauc gap": {"bar": "missed, with an error in a change of 23%, against a bar of 9% and 39% for predicting no change", "least_change_taken_as_resolved": "26%"}, "mean bond length": {"bar": "missed, with an error in a change of 2.7% among films, against a bar of 2% and 22% for predicting no change", "least_change_taken_as_resolved": "4%"}, "mean coordination number": {"bar": "missed, with an error in a change of 13% (15% among films), against a bar of 10% and 69% for predicting no change", "least_change_taken_as_resolved": "17%"}}}, "known_limit": "In the comparison with measurements, five of nine films with much La or Zr had a calculated κ of 1.6 to 1.8 times the measured one, though two of LaLuO₃ had a third too little. So a rise in κ that comes from adding either may not be real.", "atoms_in_the_cell": {"Hf": 25, "N": 30, "O": 31, "Zr": 13}, "density_g_per_cm3": 8.593, "youngs_modulus_gpa": 146.707, "mean_coordination": 5.921, "mean_bond_length_angstrom": 2.146, "formation_energy_ev_per_atom": -2.681, "static_dielectric_constant": 26.619, "refractive_index": 2.541, "tauc_gap_ev": 3.105, "bulk_modulus_gpa": 119.737, "shear_modulus_gpa": 56.609, "electronic_dielectric_constant": 6.022, "hse06_gap_between_levels_at_gamma_ev": 3.185, "failures": [], "structure_from_the_learned_potential": {"cubic_cell_side_angstrom": 10.861, "positions_angstrom": {"Hf": [[10.418, 9.458, 3.298], [3.651, 3.791, 2.141], [9.313, 3.116, 4.266], [3.246, 9.037, 5.156], [6.043, 4.425, 4.542], [5.493, 10.266, 7.049], [6.697, 2.831, 7.206], [3.163, 9.447, 1.816], [5.462, 6.089, 7.254], [10.607, 9.912, 9.353], [9.653, 4.075, 0.995], [0.903, 4.783, 7.061], [2.792, 5.999, 4.824], [2.428, 4.787, 9.894], [6.615, 2.21, 2.102], [8.503, 5.393, 6.663], [1.429, 6.56, 1.514], [1.38, 0.921, 4.212], [7.424, 1.152, 9.684], [6.656, 9.774, 1.621], [4.849, 0.845, 4.419], [6.786, 4.328, 10.09], [5.33, 7.642, 10.185], [4.57, 1.845, 10.503], [3.447, 2.695, 6.944]], "N": [[3.412, 0.181, 0.468], [6.319, 0.822, 0.584], [9.613, 9.635, 7.637], [6.637, 6.288, 5.575], [1.01, 6.735, 5.722], [5.911, 2.661, 9.163], [7.688, 3.566, 5.439], [5.093, 2.754, 3.474], [9.263, 0.413, 10.159], [0.522, 5.252, 0.21], [9.842, 8.195, 10.196], [1.052, 9.729, 4.931], [5.459, 1.348, 6.36], [10.453, 7.513, 2.513], [7.078, 7.974, 2.816], [7.147, 8.609, 10.782], [3.763, 7.114, 6.277], [5.2, 9.633, 5.059], [8.322, 3.084, 10.529], [10.459, 1.62, 4.937], [6.096, 7.666, 8.359], [9.174, 9.549, 4.877], [0.493, 0.254, 2.285], [8.661, 2.364, 2.391], [2.96, 3.057, 0.229], [1.282, 6.207, 8.572], [8.362, 1.764, 7.785], [2.089, 3.549, 8.28], [7.034, 4.852, 8.091], [9.996, 4.403, 8.184]], "O": [[5.942, 6.01, 0.356], [0.065, 1.118, 7.753], [3.986, 5.987, 9.044], [7.258, 9.349, 6.687], [9.135, 7.021, 5.295], [2.232, 2.426, 2.781], [2.42, 4.207, 5.71], [4.36, 5.389, 3.527], [3.528, 9.672, 7.252], [9.863, 4.607, 2.935], [6.492, 10.448, 8.836], [4.937, 4.073, 6.434], [1.558, 5.475, 3.223], [6.855, 4.994, 2.795], [8.683, 5.75, 0.19], [3.092, 7.861, 3.49], [10.201, 4.571, 5.535], [3.704, 1.231, 8.641], [5.427, 3.429, 0.883], [9.0, 6.998, 7.882], [2.904, 1.432, 5.489], [1.148, 0.359, 10.083], [10.829, 2.471, 0.356], [1.345, 9.094, 8.315], [8.804, 9.886, 1.872], [1.813, 8.41, 0.91], [3.239, 10.64, 3.499], [3.219, 5.636, 1.051], [3.62, 8.6, 9.689], [6.398, 0.386, 3.137], [4.896, 8.56, 1.368]], "Zr": [[5.687, 6.558, 2.311], [10.091, 2.433, 8.987], [7.335, 8.298, 4.932], [8.785, 7.694, 0.994], [2.789, 10.421, 9.218], [10.556, 8.482, 6.198], [10.251, 6.175, 9.425], [9.574, 0.887, 1.273], [2.76, 7.556, 8.056], [9.452, 0.514, 6.486], [1.772, 1.48, 0.942], [7.87, 8.688, 8.679], [10.595, 6.131, 4.115]]}}, "structure_relaxed_by_dft": {"cubic_cell_side_angstrom": 10.825, "positions_angstrom": {"Hf": [[10.444, 9.353, 3.343], [3.622, 3.767, 2.151], [9.331, 3.017, 4.286], [3.327, 8.978, 5.061], [6.08, 4.465, 4.484], [5.47, 10.326, 7.061], [6.711, 2.844, 7.203], [3.036, 9.515, 1.706], [5.491, 6.098, 7.247], [10.616, 9.737, 9.548], [9.549, 3.999, 1.042], [0.94, 4.701, 7.088], [2.802, 5.928, 4.85], [2.45, 4.799, 9.891], [6.622, 2.292, 1.992], [8.55, 5.311, 6.68], [1.367, 6.537, 1.514], [1.418, 0.858, 4.136], [7.409, 1.199, 9.723], [6.585, 9.799, 1.676], [4.896, 0.891, 4.354], [6.69, 4.392, 10.134], [5.303, 7.733, 10.134], [4.525, 1.855, 10.409], [3.504, 2.692, 6.862]], "N": [[3.28, 0.187, 0.314], [6.158, 0.83, 0.591], [9.684, 9.649, 7.784], [6.606, 6.312, 5.55], [1.025, 6.657, 5.795], [5.866, 2.716, 9.114], [7.712, 3.573, 5.424], [5.103, 2.777, 3.41], [9.221, 0.344, 10.205], [0.515, 5.193, 0.234], [9.719, 8.054, 10.264], [1.221, 9.597, 4.712], [5.449, 1.423, 6.307], [10.368, 7.424, 2.542], [6.915, 8.017, 2.876], [7.125, 8.667, 10.793], [3.777, 7.1, 6.243], [5.29, 9.626, 5.072], [8.058, 3.032, 10.747], [10.318, 1.317, 4.72], [6.144, 7.738, 8.294], [9.251, 9.333, 5.001], [0.604, 0.131, 2.142], [8.646, 2.372, 2.416], [2.935, 3.06, 0.223], [1.286, 6.137, 8.589], [8.328, 1.705, 7.822], [2.172, 3.516, 8.271], [7.066, 4.885, 8.106], [9.965, 4.324, 8.213]], "O": [[5.876, 6.14, 0.401], [0.071, 1.285, 7.377], [4.015, 6.038, 9.021], [7.364, 9.64, 6.683], [9.078, 6.851, 5.274], [2.201, 2.391, 2.739], [2.434, 4.143, 5.687], [4.307, 5.289, 3.558], [3.491, 9.632, 7.139], [9.887, 4.515, 2.959], [6.41, 10.461, 8.88], [4.974, 4.117, 6.407], [1.572, 5.503, 3.244], [6.762, 5.143, 2.753], [8.594, 5.658, 0.19], [3.382, 7.75, 3.397], [10.265, 4.423, 5.554], [3.777, 1.188, 8.488], [5.339, 3.49, 0.844], [9.145, 7.027, 7.768], [2.915, 1.419, 5.413], [1.06, 0.572, 9.783], [10.701, 2.446, 0.36], [1.304, 9.019, 8.306], [8.757, 9.829, 1.983], [1.695, 8.383, 0.849], [3.364, 10.611, 3.405], [3.202, 5.656, 1.067], [3.582, 8.632, 9.584], [6.492, 0.48, 3.138], [4.814, 8.658, 1.283]], "Zr": [[5.39, 6.687, 2.355], [10.194, 2.263, 8.866], [7.242, 8.304, 4.973], [8.605, 7.572, 1.089], [2.734, 10.435, 9.057], [10.414, 8.261, 6.383], [10.205, 6.093, 9.456], [9.551, 0.817, 1.386], [2.727, 7.52, 7.987], [9.301, 0.372, 6.425], [1.697, 1.529, 0.84], [7.85, 8.796, 8.727], [10.556, 6.03, 4.139]]}}, "run_times": ["melt and quench on the learned potential PET-MAD-S 1.6 (with VASP's single points, to correct its pressure), 6 runs (99 to 102 atoms): 7,243 to 11,464 s each on 4 vCPUs (AMD EPYC).", "r²SCAN+rVV10 relaxation in VASP, 6 runs (99 to 102 atoms): 587 to 1,143 s each on 16 vCPUs (AMD EPYC, Intel Xeon).", "r²SCAN response to a field in VASP, 4 runs (99 atoms): 1,619 to 6,077 s each on 16 vCPUs (AMD EPYC).", "r²SCAN+rVV10 force constants in VASP, 4 runs (99 atoms): 519 to 939 s each on 16 vCPUs (AMD EPYC, Intel Xeon).", "r²SCAN+rVV10 elastic constants in VASP, 6 runs (99 to 102 atoms): 881 to 2,296 s each on 16 vCPUs (AMD EPYC, Intel Xeon).", "HSE06 levels in VASP, 4 runs (99 atoms): 180 to 306 s each on 16 vCPUs (AMD EPYC, Intel Xeon).", "r²SCAN optical spectrum in VASP, 4 runs (99 atoms): 643 to 970 s each on 16 vCPUs (AMD EPYC)."]}